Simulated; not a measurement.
{"material": "amorphous Ge₂₈As₂₅Se₂₆S₂₁", "family": "infrared chalcogenide glasses", "design": {"base": "Ge", "second": "As", "second_percent": 25, "third": "Se", "third_percent": 26, "fourth": "S", "fourth_percent": 21}, "nominal_atomic_percent": {"As": 25.0, "Ge": 28.0, "S": 21.0, "Se": 26.0}, "method": "One cell of this glass, which learned potentials quenched from the melt and DFT then relaxed. One cell's values scatter about the glass's. The melts were cooled under a load, which was chosen to bring six trial glasses near their measured densities. So fast a quench leaves more disorder than a real glass has, and the composition may really crystallise or unmix. VASP then calculated the cells in r²SCAN+rVV10 at one k-point, without spin. A cell counts as relaxed if no force is over 0.15 eV/Å. A learned potential proposes how the ions follow a strain or a field, and directions in which it slides are pinned. That can leave one cell's modulus a fifth too high. The moduli are Voigt's averages, an upper bound. Neighbours are counted within 0.4 Å of the sum of their covalent radii but not across four-membered rings, and their means are over the atoms. The mean bond length averages each kind of bond's median. The formation energy is from the elements' crystals and molecules, whose runs had their own cutoff and k-meshes, with no correction. The electrons' responses are plain r²SCAN's. The spectrum is of independent electrons on a finer mesh, with the empty bands raised by HSE06's shift. Tauc's line is fitted where α is 100,000 to 400,000 per cm. The index is at 1550 nm, from that spectrum alone. The index leaves out the defects' absorption, below the Tauc gap or under 0.25 eV in r²SCAN. A nearly gapless cell's index can be a fifth from the others'.", "check_against_measurements": {"summary": "Against measurements on chalcogenide films and glasses, this method's mean error, and its root-mean-square error in a change, were: density 3% low and 4% (32 cases, and 1 with no value); Young's modulus 14% low and 20% (32 cases); index 7% high and 11% (18 cases); dielectric constant κ 4% high and 24% (8 cases, and 2 with no value); Tauc gap 22% low and 29% (27 cases). Over amorphous materials of all sorts, they were 1% high and 2% for 50 bond lengths, and 1% high and 13% for 53 coordination numbers. Between like materials the Tauc gap did no better than predicting no change. There were too few cases to judge dielectric constant κ. No formation energy or thermal conductivity was compared.", "properties": {"density": {"bar": "met", "least_change_taken_as_resolved": "10%"}, "Young's modulus": {"bar": "missed, with an error in a change of 20%, against a bar of 13% and 44% for predicting no change", "least_change_taken_as_resolved": "22%"}, "refractive index": {"bar": "missed, with an error in a change of 11%, against a bar of 3.5% and 22% for predicting no change", "least_change_taken_as_resolved": "13%"}, "mean bond length": {"bar": "missed, with an error in a change of 2.7% among films, against a bar of 2% and 22% for predicting no change", "least_change_taken_as_resolved": "4%"}, "mean coordination number": {"bar": "missed, with an error in a change of 13% (15% among films), against a bar of 10% and 69% for predicting no change", "least_change_taken_as_resolved": "17%"}}, "failed": {"Tauc gap, between like materials": "an error in a change of 29%, against a bar of 9% and 24% for predicting no change"}}, "atoms_in_the_cell": {"As": 26, "Ge": 29, "S": 22, "Se": 27}, "density_g_per_cm3": 4.13, "youngs_modulus_gpa": 26.283, "mean_coordination": 2.75, "mean_bond_length_angstrom": 2.383, "formation_energy_ev_per_atom": -0.122, "static_dielectric_constant": 11.975, "refractive_index": 2.885, "tauc_gap_ev": 1.378, "bulk_modulus_gpa": 18.179, "shear_modulus_gpa": 10.438, "electronic_dielectric_constant": 7.811, "hse06_gap_between_levels_at_gamma_ev": 1.417, "failures": [], "structure_from_the_learned_potential": {"cubic_cell_side_angstrom": 14.011, "positions_angstrom": {"As": [[6.636, 8.761, 3.163], [12.252, 12.468, 5.0], [11.024, 13.319, 6.978], [7.614, 3.63, 12.585], [4.873, 5.637, 0.467], [9.97, 0.799, 3.605], [4.173, 8.195, 3.278], [10.46, 4.864, 0.682], [6.928, 5.014, 10.705], [3.661, 11.164, 10.342], [5.532, 1.264, 11.277], [5.48, 8.506, 11.646], [5.578, 3.196, 9.741], [11.155, 6.571, 10.275], [6.425, 1.522, 1.005], [3.266, 8.804, 12.806], [3.181, 11.289, 12.798], [7.881, 0.539, 7.35], [11.635, 1.648, 6.385], [8.005, 1.57, 11.284], [12.409, 8.419, 9.184], [1.794, 9.543, 9.911], [9.795, 12.737, 4.931], [5.351, 2.822, 13.197], [12.408, 0.817, 4.163], [3.075, 7.862, 8.52]], "Ge": [[0.547, 3.657, 2.053], [5.226, 6.094, 12.075], [0.33, 1.992, 9.179], [3.155, 10.408, 2.947], [1.498, 9.71, 6.173], [6.211, 11.758, 3.809], [11.491, 9.426, 0.552], [12.377, 7.782, 6.743], [1.92, 4.587, 7.85], [12.387, 6.516, 0.816], [8.125, 10.853, 0.383], [3.233, 3.983, 9.82], [10.198, 5.746, 8.171], [8.108, 0.46, 13.467], [7.191, 5.485, 1.343], [7.253, 2.885, 7.841], [6.132, 11.044, 8.17], [4.495, 8.035, 0.824], [11.682, 13.027, 12.627], [12.818, 2.924, 13.207], [0.531, 11.498, 0.829], [9.391, 9.255, 7.257], [5.85, 0.183, 5.987], [1.732, 13.168, 7.854], [3.135, 1.894, 2.94], [4.525, 3.733, 5.43], [8.76, 11.811, 10.602], [1.67, 0.506, 13.589], [13.075, 5.025, 10.361]], "S": [[1.614, 9.657, 1.474], [0.904, 11.516, 12.616], [11.685, 5.652, 6.488], [4.512, 11.943, 2.141], [2.072, 2.261, 10.627], [0.874, 2.774, 7.173], [11.268, 7.98, 2.2], [12.43, 2.986, 9.78], [3.146, 5.669, 11.275], [1.191, 2.835, 3.953], [9.765, 9.968, 13.157], [0.5, 5.999, 8.902], [4.549, 3.802, 3.251], [6.713, 8.91, 0.847], [13.714, 13.945, 8.889], [7.808, 10.593, 6.55], [12.607, 2.774, 1.42], [2.789, 13.137, 9.939], [3.574, 9.117, 6.689], [13.495, 0.933, 12.487], [6.562, 0.073, 3.919], [0.373, 7.823, 5.705]], "Se": [[12.923, 8.179, 13.156], [1.064, 13.551, 1.784], [2.261, 2.848, 0.57], [9.635, 2.452, 5.314], [10.234, 0.089, 0.323], [9.393, 3.54, 8.7], [10.41, 13.537, 10.584], [7.003, 13.22, 9.19], [10.683, 10.056, 9.106], [0.13, 4.806, 12.506], [7.004, 12.333, 12.87], [2.971, 5.502, 5.979], [8.607, 11.496, 2.503], [3.949, 1.627, 6.381], [7.943, 3.222, 1.876], [8.357, 7.148, 7.654], [5.333, 8.003, 9.294], [4.735, 12.174, 6.452], [6.674, 4.455, 6.195], [12.282, 11.435, 1.505], [7.366, 6.475, 3.511], [10.954, 9.193, 5.487], [1.655, 11.409, 4.571], [0.327, 6.022, 2.149], [0.631, 10.778, 8.161], [10.659, 3.688, 12.609], [8.851, 6.479, 13.925]]}}, "structure_relaxed_by_dft": {"cubic_cell_side_angstrom": 14.045, "positions_angstrom": {"As": [[6.678, 8.754, 3.027], [12.703, 13.446, 4.824], [11.195, 13.575, 6.814], [7.576, 3.657, 12.642], [4.843, 5.568, 0.433], [9.894, 1.088, 3.56], [4.187, 8.16, 3.209], [10.502, 4.822, 0.706], [6.86, 4.978, 10.717], [3.713, 11.141, 10.342], [5.567, 1.231, 11.359], [5.517, 8.461, 11.69], [5.552, 3.135, 9.769], [11.138, 6.563, 10.278], [6.458, 1.498, 1.074], [3.275, 8.767, 12.792], [3.255, 11.248, 12.821], [7.869, 0.532, 7.51], [11.3, 2.034, 6.545], [8.054, 1.577, 11.37], [12.486, 8.358, 9.241], [1.808, 9.525, 9.974], [10.276, 12.935, 4.662], [5.362, 2.776, 13.304], [12.192, 1.776, 4.238], [3.064, 7.793, 8.579]], "Ge": [[0.548, 3.529, 2.055], [5.159, 6.055, 12.075], [0.28, 1.899, 9.261], [3.176, 10.393, 2.959], [1.558, 9.659, 6.197], [6.26, 11.68, 3.929], [11.575, 9.395, 0.561], [12.441, 7.833, 6.774], [1.827, 4.479, 7.835], [12.439, 6.46, 0.844], [8.216, 10.79, 0.389], [3.206, 3.932, 9.792], [10.147, 5.884, 8.136], [8.15, 0.448, 13.563], [7.188, 5.452, 1.276], [7.218, 2.936, 7.772], [6.324, 11.02, 8.12], [4.474, 7.99, 0.79], [11.67, 12.967, 12.634], [12.848, 2.879, 13.181], [0.556, 11.519, 0.822], [9.614, 9.517, 7.331], [5.926, 0.161, 6.019], [1.709, 13.151, 7.932], [3.279, 1.862, 2.803], [4.465, 3.756, 5.421], [8.583, 11.852, 10.658], [1.684, 0.467, 13.581], [13.047, 4.977, 10.336]], "S": [[1.65, 9.671, 1.463], [0.967, 11.552, 12.644], [11.609, 5.761, 6.424], [4.541, 11.97, 2.257], [2.055, 2.209, 10.65], [0.774, 2.633, 7.213], [11.32, 7.94, 2.211], [12.402, 2.913, 9.826], [3.097, 5.685, 11.208], [1.252, 2.554, 3.883], [9.868, 9.963, 13.166], [0.416, 5.936, 8.85], [4.546, 3.884, 3.245], [6.704, 8.875, 0.699], [13.726, 13.872, 9.033], [8.165, 11.008, 6.618], [12.629, 2.691, 1.36], [2.738, 13.094, 10.041], [3.616, 9.048, 6.748], [13.527, 0.881, 12.478], [6.795, 13.99, 4.004], [0.418, 7.77, 5.761]], "Se": [[13.015, 8.123, 13.217], [1.045, 13.595, 1.778], [2.26, 2.849, 0.524], [9.197, 2.463, 5.437], [10.269, 0.02, 0.372], [9.283, 3.709, 8.727], [10.326, 13.5, 10.609], [6.805, 13.254, 9.289], [10.879, 10.12, 9.275], [0.102, 4.783, 12.478], [7.057, 12.32, 12.962], [2.75, 5.377, 5.888], [8.693, 11.299, 2.543], [3.984, 1.594, 6.308], [7.955, 3.238, 1.94], [8.416, 7.461, 7.667], [5.341, 7.992, 9.339], [4.779, 12.199, 6.537], [6.43, 4.703, 6.414], [12.35, 11.406, 1.527], [7.404, 6.486, 3.429], [11.199, 9.444, 5.577], [1.683, 11.368, 4.603], [0.288, 5.889, 2.238], [0.66, 10.716, 8.191], [10.654, 3.629, 12.648], [8.908, 6.452, 13.94]]}}, "run_times": ["melt and quench on a learned NEP in LAMMPS, and an anneal on PET-MAD-S 1.6, 6 runs (96 to 104 atoms): 1,099 to 1,202 s each on 4 vCPUs (AMD EPYC).", "r²SCAN+rVV10 relaxation in VASP, 6 runs (96 to 104 atoms): 508 to 1,460 s each on 16 vCPUs (AMD EPYC).", "r²SCAN response to a field in VASP, 3 runs (96 to 104 atoms): 1,895 to 2,577 s each on 16 vCPUs (AMD EPYC, Intel Xeon).", "r²SCAN+rVV10 force constants in VASP, 3 runs (96 to 104 atoms): 514 to 1,035 s each on 16 vCPUs (AMD EPYC).", "r²SCAN+rVV10 elastic constants in VASP, 6 runs (96 to 104 atoms): 827 to 1,537 s each on 16 vCPUs (AMD EPYC).", "HSE06 levels in VASP, 4 runs (96 to 104 atoms): 94 to 220 s each on 16 vCPUs (AMD EPYC, Intel Xeon).", "r²SCAN optical spectrum in VASP, 4 runs (96 to 104 atoms): 440 to 714 s each on 16 vCPUs (AMD EPYC, Intel Xeon).", "r²SCAN response to a field in VASP, with no result: 110 s on 16 vCPUs (AMD EPYC)."]}